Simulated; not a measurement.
{"material": "amorphous Ta₇₂Ga₁₇Hf₁₁ oxide", "nominal_atomic_percent": {"Ga": 5.19, "Hf": 3.36, "O": 69.47, "Ta": 21.98}, "how_its_cells_were_made": "The learned potential PET-MAD-S 1.6 cooled 6 melts of about 100 atoms (starting temperature 4200 to 4400 K) at 93 to 98 K/ps, with its pressure corrected to DFT's, to 45% of their starting temperature, and then to 300 K in a few ps. VASP, in r²SCAN+rVV10 without spin, then relaxed each glass's atoms and volume at 0 K. Springs kept the hot anions from pairing. So fast a quench leaves more disorder than a real glass has, and the composition may really crystallise or unmix.", "cell": "Number 4 of 6. One cell's values scatter about the glass's.", "atoms_in_the_cell": {"Ga": 5, "Hf": 3, "O": 71, "Ta": 23}, "structure": {"method": "A learned potential's quench, last relaxed in r²SCAN+rVV10 by our DFT code.", "cubic_cell_side_angstrom": 11.442, "positions_angstrom": {"Ga": [[8.12, 10.95, 8.62], [2.78, 5.1, 2.05], [10.94, 5.31, 6.68], [0.68, 3.96, 0.02], [1.24, 1.1, 10.07]], "Hf": [[6.14, 8.32, 9.65], [0.3, 9.64, 3.3], [1.8, 1.2, 5.0]], "O": [[9.33, 3.43, 2.72], [8.11, 2.63, 0.1], [5.96, 2.31, 6.85], [10.1, 6.41, 9.43], [9.63, 10.21, 9.43], [4.66, 0.13, 8.17], [7.04, 4.74, 7.83], [6.66, 9.99, 8.87], [3.96, 6.65, 1.9], [6.26, 4.89, 4.56], [0.01, 1.85, 4.13], [9.2, 5.7, 7.15], [5.47, 2.33, 9.64], [10.31, 3.68, 0.17], [9.15, 10.08, 0.75], [7.76, 10.39, 3.08], [7.5, 7.13, 9.0], [8.05, 5.19, 10.91], [10.35, 10.53, 4.37], [3.88, 0.57, 2.09], [3.03, 7.26, 6.0], [11.44, 8.5, 10.72], [3.49, 3.8, 7.85], [5.41, 2.41, 0.95], [0.55, 2.88, 9.88], [4.56, 7.88, 10.91], [4.86, 7.65, 8.17], [8.73, 1.19, 4.64], [10.41, 1.32, 8.51], [8.12, 3.33, 5.57], [9.29, 3.71, 9.04], [2.58, 1.76, 8.95], [4.37, 4.3, 2.66], [1.91, 5.93, 3.46], [3.15, 11.02, 4.88], [6.85, 11.37, 5.64], [1.82, 1.18, 0.34], [10.63, 0.8, 11.12], [8.49, 8.62, 4.88], [5.42, 9.35, 1.87], [0.45, 10.23, 1.25], [0.59, 4.96, 8.16], [11.24, 9.15, 7.39], [1.25, 2.71, 6.51], [2.49, 8.73, 2.53], [8.91, 5.88, 4.65], [10.48, 8.14, 3.0], [2.6, 9.68, 7.23], [3.05, 9.98, 0.34], [6.63, 6.84, 6.15], [9.09, 10.89, 6.95], [0.62, 0.16, 6.44], [8.03, 1.11, 9.62], [6.92, 4.72, 1.88], [0.3, 6.78, 6.07], [3.44, 1.35, 6.42], [9.31, 6.08, 1.87], [0.66, 10.92, 9.45], [7.05, 7.22, 2.84], [6.57, 11.4, 0.3], [7.13, 8.57, 0.03], [10.7, 4.07, 5.41], [4.67, 7.08, 4.25], [1.41, 11.41, 3.22], [5.17, 9.41, 5.97], [1.63, 7.41, 8.52], [2.03, 3.75, 1.18], [2.92, 2.42, 3.8], [1.06, 5.74, 11.06], [5.84, 1.97, 3.84], [1.4, 8.69, 4.76]], "Ta": [[0.36, 6.92, 9.83], [3.89, 10.77, 6.54], [7.62, 5.19, 6.1], [9.67, 2.23, 10.07], [1.67, 3.39, 8.1], [4.95, 7.63, 6.36], [2.77, 7.45, 3.97], [6.92, 1.77, 5.35], [8.88, 7.25, 3.48], [6.52, 1.75, 11.07], [4.39, 2.29, 2.69], [9.92, 2.78, 4.37], [8.4, 5.5, 9.08], [10.96, 11.05, 7.77], [4.0, 8.51, 1.08], [2.22, 11.27, 1.48], [5.79, 5.73, 3.01], [10.63, 10.29, 11.08], [7.24, 9.94, 1.25], [8.55, 10.49, 4.86], [8.71, 4.5, 1.16], [4.42, 2.01, 8.03], [1.27, 8.18, 6.8]]}}, "density": {"method": "The volume that VASP's r²SCAN+rVV10 gave after the learned potential's quench.", "known_error": "It was 4% from the measured density (root mean square) in 45 oxide glasses and dense films.", "g_per_cm3": 6.85}, "thermal_conductivity": {"method": "Calculated by the harmonic theory of Allen and Feldman, in r²SCAN+rVV10 without spin, by our plane-wave PAW DFT code. That relaxed the cell's atoms again at its volume, to 0.003 eV/Å, and found its force constants by perturbation theory, at 500 eV and Γ. They were interpolated to 4×4×4 wavevectors, with the long-ranged forces of the Born charges. A mode's diffusivity sums its couplings to the others by the heat flux, and we gave that sum's delta function a Gaussian's standard deviation of 1 meV, which is four spacings of the lower half of the modes. The modes have Bose–Einstein statistics, and the structure is frozen at every temperature. Anharmonicity, the long free paths of sound waves, any electrons' heat and a film's interfaces are left out.", "known_error": "It usually reads low, and it failed its check on films. For about 55 bulk oxide glasses at room temperature, it gave a median 0.8 of the measured value, and 0.65 to 1.1 for eight in ten. About a quarter of those were measured as diffusivities, which we multiplied by our own heat capacities. For 19 oxide and nitride films the median was 0.8 too, but that range was 0.5 to 1.6, and it predicted the changes between one laboratory's films no better than assuming none. In–Zn and In–Ga–Zn oxides read 0.45 to 0.75, and no oxide of Hf or Zr could be checked. Other temperatures are nearly unchecked, and the cold values can be much lower still, as Si₃N₄'s was at 100 K.", "at_300_k_w_per_m_k": 0.622, "along_x_y_and_z_at_300_k_w_per_m_k": [0.594, 0.614, 0.656], "by_temperature_w_per_m_k": {"100 K": 0.347, "150 K": 0.449, "200 K": 0.523, "250 K": 0.579, "300 K": 0.622, "400 K": 0.679, "500 K": 0.714, "600 K": 0.736}}, "dielectric_response": {"method": "Perturbation theory in r²SCAN+rVV10 by our DFT code, on a shifted 2×2×2 mesh, with the ions' part from the harmonic modes at Γ. One soft mode can dominate that part in a cell.", "known_error": "These weren't themselves checked against measurements. In 356 oxide cells both constants were a median 2% above those of a method in VASP, whose static constant erred by about 25% against measured oxides. That one was 1.6 to 1.8 times too high for five of nine films with much La or Zr, and only 0.4 to 0.6 of the four highest measured constants, those of Nb₂O₅, SrTa₂O₆, LaLuO₃ and a bismuth borate.", "electronic_dielectric_constant": 3.87, "static_dielectric_constant": 16.5, "mean_born_charges_e": {"Ga": 3.12, "Hf": 5.52, "O": -2.36, "Ta": 5.9}}, "run_times": ["r²SCAN+rVV10 relaxation, perturbation theory with a field and Allen–Feldman sums in our DFT code (102 atoms): 640 s on 16 vCPUs (AMD EPYC)."]}